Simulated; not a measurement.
{"material": "amorphous Ti₆₅Zr₃₅ oxide", "nominal_atomic_percent": {"O": 66.67, "Ti": 21.67, "Zr": 11.67}, "how_its_cells_were_made": "The learned potential PET-MAD-S 1.6 cooled 6 melts of about 102 atoms (starting temperature 3200 to 4000 K) at 70 to 87 K/ps, with its pressure corrected to DFT's, to 45% of their starting temperature, and then to 300 K in a few ps. VASP, in r²SCAN+rVV10 without spin, then relaxed each glass's atoms and volume at 0 K. Springs kept the hot anions from pairing. So fast a quench leaves more disorder than a real glass has, and the composition may really crystallise or unmix.", "cell": "Number 1 of 5. One cell's values scatter about the glass's.", "atoms_in_the_cell": {"O": 68, "Ti": 22, "Zr": 12}, "structure": {"method": "A learned potential's quench, last relaxed in r²SCAN+rVV10 by our DFT code.", "cubic_cell_side_angstrom": 10.595, "positions_angstrom": {"O": [[9.26, 9.12, 6.12], [2.07, 0.26, 0.88], [2.2, 6.88, 8.8], [8.3, 0.97, 0.76], [6.13, 8.68, 2.18], [1.89, 4.86, 6.66], [8.98, 7.31, 9.65], [0.89, 8.14, 0.48], [1.24, 9.39, 3.06], [6.86, 6.38, 8.15], [2.77, 1.53, 8.88], [6.82, 8.15, 6.01], [5.63, 0.53, 1.6], [0.33, 1.2, 7.16], [3.77, 2.36, 0.7], [9.57, 6.54, 1.56], [10.16, 3.13, 5.63], [5.34, 4.46, 9.48], [4.98, 8.37, 8.37], [6.52, 2.79, 0.34], [1.98, 0.21, 5.47], [4.95, 4.48, 1.85], [8.31, 1.2, 6.19], [7.43, 9.58, 4.21], [7.15, 6.83, 3.82], [4.36, 7.85, 5.77], [6.63, 6.66, 0.52], [7.34, 4.47, 2.06], [4.52, 6.8, 3.22], [7.23, 9.99, 8.03], [5.01, 2.14, 4.48], [2.76, 1.36, 3.4], [2.55, 4.32, 9.25], [2.85, 2.29, 6.08], [8.79, 6.08, 6.05], [3.92, 4.41, 4.2], [7.82, 3.62, 7.14], [0.27, 2.04, 9.81], [10.15, 4.02, 8.13], [1.46, 2.96, 1.35], [4.17, 9.94, 3.93], [2.55, 5.07, 1.6], [7.6, 1.58, 3.18], [9.05, 8.99, 1.72], [0.21, 4.91, 10.4], [1.55, 8.14, 5.88], [5.4, 3.14, 7.08], [4.08, 6.7, 0.25], [5.9, 1.43, 8.91], [9.74, 9.9, 9.34], [10.51, 0.86, 4.22], [8.44, 1.93, 8.86], [4.64, 10.22, 9.94], [1.38, 6.75, 2.76], [9.54, 3.32, 1.39], [8.0, 4.4, 9.71], [7.21, 9.3, 0.01], [10.54, 6.6, 7.95], [9.91, 7.98, 3.99], [3.52, 8.7, 1.6], [7.37, 3.87, 4.51], [9.79, 5.04, 3.64], [4.1, 5.93, 7.54], [5.84, 0.32, 6.05], [1.39, 3.54, 3.69], [1.65, 9.52, 8.23], [5.66, 5.46, 5.67], [3.76, 10.29, 7.02]], "Ti": [[6.67, 3.16, 8.67], [6.24, 4.77, 0.58], [9.8, 3.46, 10.11], [3.94, 0.77, 5.13], [3.75, 5.6, 9.36], [9.53, 2.31, 7.29], [1.93, 1.84, 10.59], [1.11, 2.01, 4.76], [8.24, 0.08, 9.64], [8.26, 7.55, 0.68], [1.16, 5.16, 8.23], [2.09, 0.66, 7.52], [7.65, 10.05, 6.18], [8.44, 7.57, 4.94], [2.71, 10.23, 2.44], [5.31, 10.2, 8.14], [7.88, 2.61, 1.76], [9.05, 4.48, 5.06], [5.14, 1.36, 0.14], [5.7, 6.82, 6.88], [3.11, 6.79, 2.03], [0.08, 7.99, 2.12]], "Zr": [[0.41, 9.51, 5.0], [2.96, 8.12, 7.2], [5.55, 8.43, 4.18], [8.69, 5.73, 8.23], [6.64, 2.34, 5.64], [5.21, 8.5, 0.36], [0.36, 8.22, 9.22], [3.79, 4.18, 6.17], [0.47, 4.77, 2.02], [5.91, 5.15, 3.6], [3.19, 3.3, 2.54], [7.47, 10.28, 2.21]]}}, "density": {"method": "The volume that VASP's r²SCAN+rVV10 gave after the learned potential's quench.", "known_error": "It was 4% from the measured density (root mean square) in 45 oxide glasses and dense films.", "g_per_cm3": 4.52}, "thermal_conductivity": {"method": "Calculated by the harmonic theory of Allen and Feldman, in r²SCAN+rVV10 without spin, by our plane-wave PAW DFT code. That relaxed the cell's atoms again at its volume, to 0.003 eV/Å, and found its force constants by perturbation theory, at 500 eV and Γ. They were interpolated to 4×4×4 wavevectors, with the long-ranged forces of the Born charges. A mode's diffusivity sums its couplings to the others by the heat flux, and we gave that sum's delta function a Gaussian's standard deviation of 1.2 meV, which is four spacings of the lower half of the modes. The modes have Bose–Einstein statistics, and the structure is frozen at every temperature. Anharmonicity, the long free paths of sound waves, any electrons' heat and a film's interfaces are left out.", "known_error": "It usually reads low, and it failed its check on films. For about 55 bulk oxide glasses at room temperature, it gave a median 0.8 of the measured value, and 0.65 to 1.1 for eight in ten. About a quarter of those were measured as diffusivities, which we multiplied by our own heat capacities. For 19 oxide and nitride films the median was 0.8 too, but that range was 0.5 to 1.6, and it predicted the changes between one laboratory's films no better than assuming none. In–Zn and In–Ga–Zn oxides read 0.45 to 0.75, and no oxide of Hf or Zr could be checked. Other temperatures are nearly unchecked, and the cold values can be much lower still, as Si₃N₄'s was at 100 K.", "at_300_k_w_per_m_k": 1.08, "along_x_y_and_z_at_300_k_w_per_m_k": [1.1, 1.1, 1.02], "by_temperature_w_per_m_k": {"100 K": 0.475, "150 K": 0.702, "200 K": 0.869, "250 K": 0.989, "300 K": 1.08, "400 K": 1.18, "500 K": 1.25, "600 K": 1.28}}, "dielectric_response": {"method": "Perturbation theory in r²SCAN+rVV10 by our DFT code, on a shifted 2×2×2 mesh, with the ions' part from the harmonic modes at Γ. One soft mode can dominate that part in a cell.", "known_error": "These weren't themselves checked against measurements. In 356 oxide cells both constants were a median 2% above those of a method in VASP, whose static constant erred by about 25% against measured oxides. That one was 1.6 to 1.8 times too high for five of nine films with much La or Zr, and only 0.4 to 0.6 of the four highest measured constants, those of Nb₂O₅, SrTa₂O₆, LaLuO₃ and a bismuth borate.", "electronic_dielectric_constant": 5.24, "static_dielectric_constant": 25.7, "mean_born_charges_e": {"O": -2.59, "Ti": 5.02, "Zr": 5.5}}, "notes_on_the_results": {"remarks": ["One melt gave no relaxation. The relaxation stalled."]}, "run_times": ["r²SCAN+rVV10 relaxation, perturbation theory with a field and Allen–Feldman sums in our DFT code (102 atoms): 528 s on 16 vCPUs (AMD EPYC)."]}